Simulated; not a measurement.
{"formula": "Sr3Fe2ZrO9", "space_group": "P-3m1", "property": "magnetocrystalline anisotropy and orbital moments", "method": {"name": "r²SCAN with spin–orbit coupling, by second variation with a local stand-in for r²SCAN's exchange–correlation kernel in the spins' response", "program": "dft", "known_error": "On 20 ferromagnetic metals in our tests, given their measured structures and orders, it had the measured easy direction for 15 and the anisotropy constant within a factor of two for 10, but another order can reverse its sign."}, "notes": ["The finest k-mesh has 2,304 points, with 108 empty bands and a smearing of 0.1 eV.", "An element's sites are numbered as they come in the structure.", "The remaining notes are on the crystal's structure and ground state.", "r²SCAN+U can choose the wrong magnetic order, or give one to a crystal that really has none."], "caution": "The crystal's structure or ground state is in some doubt; see the notes after the results.", "values": {"anisotropy_constant_MJ_per_m3": null}, "structure": {"cell": {"a": 5.574, "c": 6.845}, "sites": [["Sr", "1a", 0, 0, 0], ["Sr", "2d", "1/3", "2/3", 0.3203], ["Fe", "2d", "1/3", "2/3", 0.8379], ["Zr", "1b", 0, 0, 0.5], ["O", "3e", 0.5, 0, 0], ["O", "6i", 0.1719, 0.8281, 0.6766]], "relaxed_in": "r²SCAN+U (U = 2.5 eV on Fe)", "starting_structure": "a calculated one from the Alexandria database"}, "ground_state": {"method": "r²SCAN+U", "program": "dft", "energy_above_hull_meV_per_atom": 29, "magnetic_order": "ferromagnetic"}, "notes_on_the_results": {"notes": ["None of the figures below is given as a value, since it is an oxide or a halide that comes out as a metal, which is often false and then spoils the anisotropy.", "Spin–orbit coupling is added to the collinear state by second variation. In r²SCAN the spin moments within atomic spheres are Fe 3.26, O1 0.07, O2 0.10 μB. This calculation leaves out the U, so its moments and gap differ from the ground state's. The net spin moment gives μ₀M = 0.51 T.", "The spins come out lying in the plane at right angles to c. Along c they cost 0.0013 meV per magnetic atom more, so K = −0.0022 MJ/m³, to within about 0.0036 from the k-points and their smearing.", "Orbital moments within atomic spheres, in second variation, with the spins along c and then along a, and positive where parallel to the atom's spin: Fe 0.006 and 0.006 μB.", "The remaining notes are on the crystal's structure and ground state.", "The Fe ions lie on a symmetry axis and, by a rough count from the net moment, may have their d level partly filled, and no run started from a Jahn–Teller distortion that alternates from ion to ion. So r²SCAN+U could have missed a gap that needs such a distortion, or an order of the orbitals or charges.", "The crystal comes out as a metal with its U, which suits insulators: a U favours moments, and an order of charges or orbitals that would open a gap can be missed."]}, "run_times": {"this_property": ["r²SCAN single point with force-theorem magnetic anisotropy, 2 runs (15 atoms, 288 k-points, spin-polarised): 40 s and 2.3 min (2,304-point k-mesh for the non-self-consistent bands) on 16 vCPUs (AMD EPYC).", "pymatgen, Ewald sums of magnetic dipoles: 1 s on 4 vCPUs (Intel Xeon).", "Together these used 47 vCPU-minutes."]}}